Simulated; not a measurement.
{"series": "A free film of monoclinic (P2₁/c) ZrO2 with (-111) faces, 8 layers of cations thick, bare", "what_changes": "the strain", "about": "These values are gathered from the members' own records, and the series may have further members that aren't given here. A pair of members is compared in the methods that have both. The methods disagree on it if two put it in opposite orders, each by more than any stated margin, and it's otherwise too close to tell if one is within that margin. Signs are counted likewise. A percentage is null where the mean size is within the margin. Agreement between methods doesn't show that they're right.", "quantities": [{"quantity": "the mean surface energy of its two faces, in J/m²", "methods_and_checks": ["Single points, in VASP unless another code is named, on r²SCAN+rVV10 structures that the learned potential PET-MAD searched, at 0 K with static nuclei. One-shot HSE06 is HSE06's energy and levels on r²SCAN+rVV10's orbitals, without self-consistency. r²SCAN+rVV10's bare surface energies, as means over Wulff shapes, against 17 measured on oxides, nearly all by calorimetry on powders: 28% off on average (our mark is 25%), and 7 are too large in size; the changes between them are 79% off (mark 50%), and 37 of 49 go the right way. This missed our marks. The measurements disagree too: monoclinic ZrO2 has 3.45 J/m² by its heat of solution (Radha et al., 2009), and 1.93 by that of adsorbing water (Drazin and Castro, 2015). r²SCAN+rVV10's shifts of the outer atoms, against 18 from diffraction on TiO2, Al2O3, MgO and ZnO: 64% off on average (our mark is 40%), and 12 are too large in size; 16 of 18 have the right sign. This missed our marks. A search with twice the effort, from another seed, found a lower form, by over 0.02 J/m², in 0 of 40 bare films that keep their phase. The largest gain was 0.00 J/m², or 0% of their mean surface energy. The records give the forms so found, but a film with no such start may have missed as much."], "members": [{"member": "at its crystal's own lattice", "r²SCAN+rVV10": 1.362, "r²SCAN": 1.137, "PBEsol": 1.08, "LDA": 1.293, "one-shot HSE06": 1.041}, {"member": "with its lattice free", "r²SCAN+rVV10": 1.343, "r²SCAN": 1.133, "PBEsol": 1.043, "LDA": 1.213, "one-shot HSE06": 1.021}], "agreement": {"margin": 0.02, "all methods": {"on_each_member's_sign": {"agree": 2, "disagree": 0}, "on_each_pair's_order": {"agree": 0, "disagree": 0, "too_close_to_tell": 1}}, "r²SCAN against r²SCAN+rVV10": {"on_each_member's_sign": {"agree": 2, "disagree": 0}, "on_each_pair's_order": {"agree": 0, "disagree": 0, "too_close_to_tell": 1}, "mean_difference": -0.218, "mean_absolute_difference_as_percent_of_the_mean_size": 16.1, "mean_absolute_difference_in_changes_between_members_as_percent_of_their_mean_size": null}, "PBEsol against r²SCAN+rVV10": {"on_each_member's_sign": {"agree": 2, "disagree": 0}, "on_each_pair's_order": {"agree": 0, "disagree": 0, "too_close_to_tell": 1}, "mean_difference": -0.291, "mean_absolute_difference_as_percent_of_the_mean_size": 21.5, "mean_absolute_difference_in_changes_between_members_as_percent_of_their_mean_size": null}, "LDA against r²SCAN+rVV10": {"on_each_member's_sign": {"agree": 2, "disagree": 0}, "on_each_pair's_order": {"agree": 0, "disagree": 0, "too_close_to_tell": 1}, "mean_difference": -0.0995, "mean_absolute_difference_as_percent_of_the_mean_size": 7.4, "mean_absolute_difference_in_changes_between_members_as_percent_of_their_mean_size": null}, "one-shot HSE06 against r²SCAN+rVV10": {"on_each_member's_sign": {"agree": 2, "disagree": 0}, "on_each_pair's_order": {"agree": 0, "disagree": 0, "too_close_to_tell": 1}, "mean_difference": -0.322, "mean_absolute_difference_as_percent_of_the_mean_size": 23.8, "mean_absolute_difference_in_changes_between_members_as_percent_of_their_mean_size": null}}}, {"quantity": "the film's energy over the compound's usual crystal, in meV per cation", "methods_and_checks": ["Single points, in VASP unless another code is named, on r²SCAN+rVV10 structures that the learned potential PET-MAD searched, at 0 K with static nuclei. One-shot HSE06 is HSE06's energy and levels on r²SCAN+rVV10's orbitals, without self-consistency. r²SCAN+rVV10's bare surface energies, as means over Wulff shapes, against 17 measured on oxides, nearly all by calorimetry on powders: 28% off on average (our mark is 25%), and 7 are too large in size; the changes between them are 79% off (mark 50%), and 37 of 49 go the right way. This missed our marks. The measurements disagree too: monoclinic ZrO2 has 3.45 J/m² by its heat of solution (Radha et al., 2009), and 1.93 by that of adsorbing water (Drazin and Castro, 2015). r²SCAN+rVV10's shifts of the outer atoms, against 18 from diffraction on TiO2, Al2O3, MgO and ZnO: 64% off on average (our mark is 40%), and 12 are too large in size; 16 of 18 have the right sign. This missed our marks. A search with twice the effort, from another seed, found a lower form, by over 0.02 J/m², in 0 of 40 bare films that keep their phase. The largest gain was 0.00 J/m², or 0% of their mean surface energy. The records give the forms so found, but a film with no such start may have missed as much."], "members": [{"member": "at its crystal's own lattice", "r²SCAN+rVV10": 235.8, "r²SCAN": 196.9, "PBEsol": 187.0, "LDA": 223.8, "one-shot HSE06": 180.3}, {"member": "with its lattice free", "r²SCAN+rVV10": 232.5, "r²SCAN": 196.2, "PBEsol": 180.6, "LDA": 210.1, "one-shot HSE06": 176.8}], "agreement": {"margin": 3.0, "all methods": {"on_each_member's_sign": {"agree": 2, "disagree": 0}, "on_each_pair's_order": {"agree": 0, "disagree": 0, "too_close_to_tell": 1}}, "r²SCAN against r²SCAN+rVV10": {"on_each_member's_sign": {"agree": 2, "disagree": 0}, "on_each_pair's_order": {"agree": 0, "disagree": 0, "too_close_to_tell": 1}, "mean_difference": -37.6, "mean_absolute_difference_as_percent_of_the_mean_size": 16.1, "mean_absolute_difference_in_changes_between_members_as_percent_of_their_mean_size": 78.8}, "PBEsol against r²SCAN+rVV10": {"on_each_member's_sign": {"agree": 2, "disagree": 0}, "on_each_pair's_order": {"agree": 1, "disagree": 0}, "mean_difference": -50.4, "mean_absolute_difference_as_percent_of_the_mean_size": 21.5, "mean_absolute_difference_in_changes_between_members_as_percent_of_their_mean_size": 93.9}, "LDA against r²SCAN+rVV10": {"on_each_member's_sign": {"agree": 2, "disagree": 0}, "on_each_pair's_order": {"agree": 1, "disagree": 0}, "mean_difference": -17.2, "mean_absolute_difference_as_percent_of_the_mean_size": 7.3, "mean_absolute_difference_in_changes_between_members_as_percent_of_their_mean_size": 315.2}, "one-shot HSE06 against r²SCAN+rVV10": {"on_each_member's_sign": {"agree": 2, "disagree": 0}, "on_each_pair's_order": {"agree": 1, "disagree": 0}, "mean_difference": -55.6, "mean_absolute_difference_as_percent_of_the_mean_size": 23.7, "mean_absolute_difference_in_changes_between_members_as_percent_of_their_mean_size": 6.1}}}, {"quantity": "the film's gap, in eV", "methods_and_checks": ["Single points, in VASP unless another code is named, on r²SCAN+rVV10 structures that the learned potential PET-MAD searched, at 0 K with static nuclei. One-shot HSE06 is HSE06's energy and levels on r²SCAN+rVV10's orbitals, without self-consistency. The crystals' ionisation energies in HSE06, one-shot or self-consistent, against 9 from photoemission on oxides and GaN: 7% off on average (our mark is 10%), and 3 are too large in size; the changes between them are 71% off (mark 50%), and 24 of 27 go the right way. This missed our marks. A search with twice the effort, from another seed, found a lower form, by over 0.02 J/m², in 0 of 40 bare films that keep their phase. The largest gain was 0.00 J/m², or 0% of their mean surface energy. The records give the forms so found, but a film with no such start may have missed as much. One-shot gaps are wider than self-consistent ones by 10% in TiO2, 32% in CeO2, and within 5% of them in our other compounds that had both."], "members": [{"member": "at its crystal's own lattice", "r²SCAN+rVV10": 3.86, "one-shot HSE06": 5.05}, {"member": "with its lattice free", "r²SCAN+rVV10": 3.85, "one-shot HSE06": 5.03}], "agreement": {"margin": 0.05, "one-shot HSE06 against r²SCAN+rVV10": {"on_each_member's_sign": {"agree": 2, "disagree": 0}, "on_each_pair's_order": {"agree": 0, "disagree": 0, "too_close_to_tell": 1}, "mean_difference": 1.19, "mean_absolute_difference_as_percent_of_the_mean_size": 30.7, "mean_absolute_difference_in_changes_between_members_as_percent_of_their_mean_size": null}}}, {"quantity": "the crystal's ionisation energy through the film's faces, as their mean, in eV", "methods_and_checks": ["Single points, in VASP unless another code is named, on r²SCAN+rVV10 structures that the learned potential PET-MAD searched, at 0 K with static nuclei. One-shot HSE06 is HSE06's energy and levels on r²SCAN+rVV10's orbitals, without self-consistency. The crystals' ionisation energies in HSE06, one-shot or self-consistent, against 9 from photoemission on oxides and GaN: 7% off on average (our mark is 10%), and 3 are too large in size; the changes between them are 71% off (mark 50%), and 24 of 27 go the right way. This missed our marks. A search with twice the effort, from another seed, found a lower form, by over 0.02 J/m², in 0 of 40 bare films that keep their phase. The largest gain was 0.00 J/m², or 0% of their mean surface energy. The records give the forms so found, but a film with no such start may have missed as much. One-shot gaps are wider than self-consistent ones by 10% in TiO2, 32% in CeO2, and within 5% of them in our other compounds that had both."], "members": [{"member": "at its crystal's own lattice", "r²SCAN+rVV10": 7.17, "one-shot HSE06": 7.9}, {"member": "with its lattice free", "r²SCAN+rVV10": 7.17, "one-shot HSE06": 7.9}], "agreement": {"margin": 0.05, "one-shot HSE06 against r²SCAN+rVV10": {"on_each_member's_sign": {"agree": 2, "disagree": 0}, "on_each_pair's_order": {"agree": 0, "disagree": 0, "too_close_to_tell": 1}, "mean_difference": 0.73, "mean_absolute_difference_as_percent_of_the_mean_size": 10.2, "mean_absolute_difference_in_changes_between_members_as_percent_of_their_mean_size": null}}}]}